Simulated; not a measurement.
{"formula": "Ir2S3", "space_group": "R-3c", "property": "elastic stiffness", "method": {"name": "r²SCAN, from the stresses under strains of about 1% with the atoms relaxed, at 0 K", "program": "dft", "known_error": "In our tests of r²SCAN on semiconductors and insulators without moments, the bulk modulus was typically 6% from the measured one (167 crystals), and the shear modulus 4%, mostly too high (57)."}, "notes": ["The constants are the independent ones, in Voigt's notation, with x along a and y in the plane of a and b.", "The first three moduli are a polycrystal's, as Hill's means of Reuss's and Voigt's bounds, and they give the sound speeds and the Debye temperature. The hydrostatic bulk modulus is a single crystal's, in the limit of zero pressure. The minimum conductivity is Cahill's estimate of what vibrations alone would carry in the same solid fully disordered, at high temperature, and isn't the crystal's.", "An elastically stable crystal can still have unstable vibrations.", "The values leave out spin–orbit coupling.", "The remaining notes are on the crystal's structure and ground state.", "The gap in r²SCAN is typically 20 to 30% too narrow, by our tests."], "values": {"bulk_modulus_GPa": 181, "shear_modulus_GPa": 97.6, "young_modulus_GPa": 248, "poisson_ratio": 0.27, "elastically_stable": true, "elastic_constants_GPa": {"C11": 312, "C12": 129, "C13": 133, "C33": 230, "C44": 135, "C14": -16.8}, "density_g_per_cm3": 9.74, "hydrostatic_bulk_modulus_GPa": 179, "bulk_modulus_bounds_GPa": [179, 183], "shear_modulus_bounds_GPa": [92.4, 103], "universal_anisotropy_index": 0.59, "bulk_over_shear_modulus": 1.85, "young_moduli_along_x_y_z_GPa": [221, 221, 150], "linear_compressibilities_along_x_y_z_per_TPa": [1.47, 1.47, 2.64], "longitudinal_sound_speed_km_per_s": 5.65, "transverse_sound_speed_km_per_s": 3.17, "mean_sound_speed_km_per_s": 3.52, "debye_temperature_K": 413, "minimum_lattice_thermal_conductivity_W_per_m_K": 1.0}, "measured": ["Measured on Ir2S3 (Pbcn): density 10.2 g/cm³.", "Measured on Ir2S3 (orthorhombic, Pbcn): density 10.2 g/cm³ (298 K)."], "structure": {"cell": {"a": 5.999, "c": 15.771}, "sites": [["Ir", "12c", 0, 0, 0.1483], ["S", "18e", 0.2969, 0, 0.25]], "relaxed_in": "r²SCAN", "starting_structure": "a calculated one from the Materials Project"}, "ground_state": {"method": "r²SCAN", "program": "dft", "energy_above_hull_meV_per_atom": 0, "magnetic_order": "none"}, "run_times": {"this_property": ["r²SCAN relaxation in a fixed cell for the elastic constants, 4 runs (10 atoms, 5×5×5 k-mesh): from 6 s to 9 s (both of those: 4 steps) on 16 vCPUs (AMD EPYC), summing to 32 s."]}}